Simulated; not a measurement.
{"formula": "Ti2CuZn5", "space_group": "I4/mmm", "property": "electric field gradients and quadrupole couplings", "method": {"name": "r²SCAN", "program": "dft", "known_error": "In our tests on 74 crystals, none a known magnet or with a U, 83 quadrupole couplings lay typically 10% from the measured ones, but small ones can be far off, and in four salts with nearly degenerate d orbitals Fe's Mössbauer splittings were mostly 1.6 to 3 times too large."}, "notes": ["The gradients are for atoms at rest. Vzz is the tensor's principal value of largest size. A coupling is the size of eQVzz/h, for the isotope's tabulated quadrupole moment Q (Stone, IAEA, INDC(NDS)-0833, 2021). A site's number counts its element's sites in the structure's order.", "The gradients are those of the magnetic state, whose order, uneven filling of the orbitals or slight distortion can give a site a gradient or an asymmetry that the structure's symmetry forbids. Where it makes a site's atoms differ, the largest is given. An NQR line leaves out the hyperfine field of that order, which would split it.", "The remaining notes are on the crystal's structure and ground state.", "r²SCAN can give a metal moments that are too large, or that the real one lacks, and can choose the wrong order."], "caution": "Some of these results are doubtful; see the notes after them.", "structure": {"cell": {"a": 3.975, "c": 14.394}, "sites": [["Ti", "4e", 0, 0, 0.2489], ["Cu", "2a", 0, 0, 0], ["Zn", "2b", 0, 0, 0.5], ["Zn", "8g", 0, 0.5, 0.1151]], "relaxed_in": "r²SCAN", "starting_structure": "a calculated one from the Alexandria database"}, "values": {"sites": {"Ti": {"Vzz_1e21_V_per_m2": 1.48, "asymmetry": 0.0, "isotope": "49Ti", "quadrupole_coupling_size_MHz": 8.85, "highest_NQR_line_MHz": 1.9}, "Cu": {"Vzz_1e21_V_per_m2": -0.11, "asymmetry": 0.0, "Vzz_axis": "along c", "isotope": "63Cu", "quadrupole_coupling_size_MHz": 0.562, "highest_NQR_line_MHz": 0.281}, "Zn1": {"Vzz_1e21_V_per_m2": 1.34, "asymmetry": 0.0, "isotope": "67Zn", "quadrupole_coupling_size_MHz": 3.96, "highest_NQR_line_MHz": 1.19}, "Zn2": {"Vzz_1e21_V_per_m2": -1.66, "asymmetry": 0.66, "isotope": "67Zn", "quadrupole_coupling_size_MHz": 4.88, "highest_NQR_line_MHz": 1.37}}}, "ground_state": {"method": "r²SCAN", "program": "dft", "energy_above_hull_meV_per_atom": 51, "magnetic_order": "ferromagnetic", "kind_of_order_is_decided_in_this_method": false}, "notes_on_the_results": {"notes": ["At Cu, a coarser mesh of k-points changes the gradient by 15%.", "By Löwdin's projections, Cu's d orbitals hold 9.82 electrons, and dxy + dx²−y² − (dxz + dyz)/2 − dz² is 0.00, with z along the axis of Vzz. These counts move charge from anions to cations, so they compare only between sites with like neighbours, and to about 0.03 electron. A positive imbalance makes Vzz more positive, but uneven p orbitals, which aren't counted, often outweigh it.", "At Ti, Zn1 and Zn2, a coarser mesh of k-points may change the gradient by up to a quarter, or by 0.04 × 10²¹ V/m² where it is small.", "The remaining notes are on the crystal's structure and ground state.", "The magnetic order is undecided, since the lowest states are too close to rank with confidence."]}, "run_times": {"this_property": ["r²SCAN single point with electric field gradients, 2 runs (8 atoms, spin-polarised): 44 s (1,728 k-points) and 94 s (3,456 k-points) on 16 vCPUs (AMD EPYC).", "r²SCAN single point (8 atoms, 1,152 k-points, spin-polarised): 54 s on 16 vCPUs (AMD EPYC).", "Together these used 51 vCPU-minutes."]}}